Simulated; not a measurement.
{"formula": "CuAu14Al", "space_group": "Amm2", "property": "orbital make-up of the electronic states", "method": {"name": "r²SCAN, with Löwdin's projections of the states", "program": "our DFT code", "known_error": "In our tests on 61 crystals, our DFT code and VASP agreed within 0.05 eV on a centre and 1 point on a share nine times in ten, but another choice of orbitals often changes a share by 10 to 60% of itself, and typically moves a centre by 0.1 eV, or by 0.3 for an early metal's d and 0.7 for a metal's p."}, "notes": ["Our DFT code projects the states on free atoms' orbitals, made orthogonal by Löwdin's method, and our own script averages over energy, so counts and shares are approximate.", "A shell's centre is the mean energy of the middle 80% of its filled states, over all its element's atoms, and its marks are the means around their 10% and 90% points. Its count includes its share of the bonds, so a formally empty shell has one too.", "Energies are from the Fermi level, and states are counted down to −12 eV, or −17 for Al 3p. A shell may have gaps between its marks, so its centre is a mean and needn't be a level. Weight in a distant band can pull a mark far out, and the centre too.", "Densities of states are of both spins, and are converged to about 5%, except beside narrow peaks and in dips. Those at the Fermi level are averaged over about 0.1 eV, so beside a steep edge they take in its tail.", "These states are calculated without spin–orbit coupling, which would split Au 5d."], "caution": "Some of these results are doubtful; see the notes after them.", "values": {"filled_shells": {"Cu 3d": {"electrons_per_atom": 9.8, "centre_eV": -2.55, "lower_mark_eV": -4.3, "upper_mark_eV": -1.9}, "Au 5d": {"electrons_per_atom": 9.7, "centre_eV": -4.48, "lower_mark_eV": -6.5, "upper_mark_eV": -2.4}, "Al 3p": {"electrons_per_atom": 2.5, "centre_eV": -4.54, "lower_mark_eV": -7.7, "upper_mark_eV": -0.6}}, "states_at_the_fermi_level_per_eV_per_atom": 0.29, "mean_states_per_eV_per_atom_in_ranges_from_the_fermi_level": {"−1.5 to 0 eV": 0.3, "−0.3 to 0 eV": 0.29, "0 to 0.3 eV": 0.29, "0 to 1.5 eV": 0.27}, "shares_at_the_fermi_level_percent": {"Au 5d": 28, "Al 3p": 10, "Cu 3d": 2, "the rest": 61}, "states_at_the_fermi_level_per_eV_per_atom_of_its_element": {"Cu 3d": 0.1, "Au 5d": 0.093, "Al 3p": 0.46}}, "structure": {"cell": {"a": 9.407, "b": 5.868, "c": 9.891}, "sites": [["Cu", "2a", 0, 0, 0], ["Au", "2b", 0.5, 0, 0.1504], ["Au", "2b", 0.5, 0, 0.6513], ["Au", "4c", 0.2505, 0, 0.3234], ["Au", "4c", 0.2503, 0, 0.8259], ["Au", "4d", 0, 0.2492, 0.2607], ["Au", "4e", 0.5, 0.2492, 0.4051], ["Au", "8f", 0.2292, 0.2481, 0.5713], ["Al", "2a", 0, 0, 0.4987]], "relaxed_in": "r²SCAN", "starting_structure": "a calculated one from the Alexandria database"}, "ground_state": {"method": "r²SCAN", "program": "our DFT code", "energy_above_hull_meV_per_atom": 28, "magnetic_order": "none"}, "notes_on_the_results": {"notes": ["Within 1.5 eV of the Fermi level the density of states, per eV and atom and averaged over about 0.1 eV, is highest (0.36) at −0.75 eV. Within 1.5 eV of the Fermi level it is lowest (0.20) at −0.45 eV.", "The rest of the states lies in shells that aren't named, such as most elements' outer s, or in no orbital, as between the atoms. At the Fermi level it is so large that the named shells are a poor description. Most metals' empty p shells aren't projected on, so their neighbours' counts and shares take in part of that weight."]}, "run_times": {"this_property": ["Our DFT code, r²SCAN single point with density of states (16 atoms, 196 k-points, 1,183-point k-mesh for the density of states): 2.7 min on 16 vCPUs (Intel Xeon)."]}}